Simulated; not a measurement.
{"formula": "Ba3Pd4Au4", "space_group": "I-43m", "property": "electric field gradients and quadrupole couplings", "method": {"name": "r²SCAN", "program": "our DFT code", "known_error": "These runs use's own PAW data, which differ from the ground state's."}, "notes": ["The gradients are for atoms at rest. Vzz is the tensor's principal value of largest size. A coupling is the size of eQVzz/h, for the isotope's tabulated quadrupole moment Q (Stone, IAEA, INDC(NDS)-0833, 2021).", "Spin–orbit coupling is left out, which can move the gradients at and beside Au. In our tests it moved some heavy elements' by next to nothing, and Bi's in Bi₂Se₃ by over half."], "caution": "Some of these results are doubtful; see the notes after them.", "structure": {"cell": {"a": 8.216}, "sites": [["Ba", "6b", 0, 0.5, 0.5], ["Pd", "8c", 0.1187, 0.1187, 0.1187], ["Au", "8c", 0.3019, 0.3019, 0.3019]], "relaxed_in": "r²SCAN", "starting_structure": "a calculated one from the Alexandria database"}, "values": {"sites": {"Ba": {"Vzz_1e21_V_per_m2": -13.4, "asymmetry": 0.0, "isotope": "137Ba", "quadrupole_coupling_size_MHz": 76.7, "highest_NQR_line_MHz": 38.3}, "Pd": {"Vzz_1e21_V_per_m2": -8.25, "asymmetry": 0.0, "isotope": "105Pd", "quadrupole_coupling_size_MHz": 132, "highest_NQR_line_MHz": 39.5}, "Au": {"Vzz_1e21_V_per_m2": -31.2, "asymmetry": 0.0, "Vzz_axis": "along ⟨111⟩ (towards a neighbouring Pd)", "isotope": "197Au", "quadrupole_coupling_size_MHz": 412, "highest_NQR_line_MHz": 206}}}, "ground_state": {"method": "r²SCAN", "program": "our DFT code", "energy_above_hull_meV_per_atom": 62, "magnetic_order": "none"}, "notes_on_the_results": {"notes": ["Among the atoms of Au, Vzz lies along 4 different directions.", "By Löwdin's projections in our DFT code, Au's d orbitals hold 9.73 electrons, and dxy + dx²−y² − (dxz + dyz)/2 − dz² is +0.03, with z along the axis of Vzz. These counts move charge from anions to cations, so they compare only between sites with like neighbours, and to about 0.03 electron. A positive imbalance makes Vzz more positive, but uneven p orbitals, which aren't counted, often outweigh it.", "The gradient at Pd is what is left of large parts that cancel. In our repeats of gradients over 0.3 × 10²¹ V/m² that passed our other checks, our DFT code's and VASP's sizes differed by over a quarter at 3 of 36 sites of Pd.", "The gradient at Au is less sure than the known error says. Those of linear gold(I) were 11 to 38% too small, and those of square-planar gold(III) up to 1.9 mm/s off, most of all where the measured one is near zero.", "At Ba and Pd, a coarser mesh of k-points may change the gradient by up to a quarter, or by 0.04 × 10²¹ V/m² where it is small."]}, "run_times": {"this_property": ["Our DFT code, r²SCAN single point with electric field gradients (11 atoms, 9×9×9 k-mesh): 26 s on 4 vCPUs (Intel Xeon).", "Our DFT code, r²SCAN single point with electric field gradients on a coarser k-mesh as a check (11 atoms, 7×7×7 k-mesh): 15 s on 4 vCPUs (Intel Xeon).", "Our DFT code, r²SCAN single point (11 atoms, 7×7×7 k-mesh): 36 s on 4 vCPUs (Intel Xeon).", "Together these used 5.1 vCPU-minutes."]}}